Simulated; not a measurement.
{"formula": "MgSc3Hf2N6", "space_group": "C2/m", "property": "optical response and colour of a metal", "method": {"name": "r²SCAN", "program": "dft", "known_error": "In our tests on 21 metals, its reflectance near 633 nm missed the measured one by 4 percentage points in the median, but by 19 to 28 in copper, TiN and AuAl₂, and in an earlier test by 38 in VN."}, "notes": ["The spectrum is that of independent particles, without local fields or spin–orbit coupling. The free electrons' damping isn't calculated, but taken as 0.1 eV. The transitions between bands are smeared by 0.1 eV, and their lifetimes, which would smooth peaks and dips, are left out.", "A reflectance is a flat surface's at normal incidence, and the colour is that of its mirror reflection in daylight. They and ε are means over polarisations. The film is free-standing and has that mean ε, and the sunlight is AM1.5G. The sphere is far smaller than the wavelength, and a value for a range is a mean over photon energy. The dip is the lowest clear local minimum from 390 to 750 nm, and its place is only rough.", "The lowest plasmon is taken as the first energy at which ε₁ rises through zero with an ε₂ under 2, or under 5 if that zero is sharp. The strongest peak of energy loss can lie far higher."], "structure": {"cell": {"a": 13.811, "b": 3.179, "c": 6.356, "beta": 103.4}, "sites": [["Mg", "2a", 0, 0, 0], ["Sc", "2c", 0, 0, 0.5], ["Sc", "4i", 0.3372, 0, 0.165], ["Hf", "4i", 0.3374, 0, 0.6733], ["N", "4i", 0.1676, 0, 0.0884], ["N", "4i", 0.1676, 0, 0.5795], ["N", "4i", 0.4975, 0, 0.7453]], "relaxed_in": "r²SCAN", "starting_structure": "a calculated one from the Alexandria database"}, "values": {"unscreened_plasma_energy_of_free_electrons_eV": 4.17, "least_unscreened_plasma_energy_over_polarisations_eV": 3.55, "polarisation_of_plasmon_and_onset": "in the direction in which the crystal conducts best", "lowest_plasmon_eV": 1.61, "interband_onset_eV": 2.61, "width_of_clear_window_above_plasmon_eV": 1.0, "reflectance_percent": {"450 nm": 25, "550 nm": 15, "633 nm": 9, "650 nm": 8}, "permittivity_at_633_nm": {"ε1": 3.6, "ε2": 0.44}, "dip_in_reflectance": {"wavelength_nm": 720, "reflectance_percent": 3}, "interband_ε2": {"0.5 eV": 1.8, "0.75 eV": 2.3, "1 eV": 1.1, "1.25 eV": 0.33, "1.5 eV": 0.16, "2 eV": 0.26, "3 eV": 3.8, "5 eV": 5.0}, "colour_CIELAB": {"L*": 46, "a*": -3, "b*": -18, "C*": 19}, "sunlight_absorbed_by_an_opaque_piece_percent": 59, "daylight_through_a_10_nm_film_percent": 90, "width_of_hyperbolic_range_eV": 0.05, "absorption_of_a_small_sphere_in_water_um2_per_um3": {"400 to 700 nm": 3.2, "700 to 1350 nm": 26}, "mean_interband_ε2_from_800_to_2500_nm": 1.0}, "ground_state": {"method": "r²SCAN", "program": "dft", "energy_above_hull_meV_per_atom": 18, "magnetic_order": "none"}, "notes_on_the_results": {"notes": ["The free electrons' plasma energy is 4.17 eV (4.5 along b, 4.4 at 4° from c and 3.5 nearly perpendicular to the bc plane). The plasmon is given for light polarised in the direction in which the crystal conducts best. With the transitions between bands, the lowest plasmon lies at 1.61 eV, where that polarisation's ε₁ rises through zero and ε₂, with the free electrons' part, is 0.62.", "For light polarised in the direction in which the crystal conducts best, the ε₂ of the transitions between bands first reaches 1 at 2.61 eV. It stays under 1 from the plasmon up to 2.61 eV, which is a clear window of 1.00 eV.", "At 633 nm, depending on the polarisation, the reflectance runs from 7 to 14%, a contrast of 7 points.", "Between 0.5 and 5 eV, a small sphere of it in water absorbs with its most prominent peak at 1.34 eV, where its cross-section for each volume is 110 μm² per μm³ and ε is −3.5 + 0.95i for the polarisation that absorbs most. The sphere's plasmon needs ε₁ near −3.5 and a small ε₂.", "From 1.50 eV to 1.55 eV the crystal is hyperbolic: ε₁ is negative for one polarisation and positive for another, and in both larger in size than ε₂. The loss matters least at 1.51 eV, where ε is −1.2 + 0.73i along b and 0.76 + 0.51i nearly perpendicular to the bc plane. Its lower end is set by the positive ε₁, and just beyond it ε is 0.51 + 0.53i nearly perpendicular to the bc plane. Its upper end is set by the negative ε₁, and just beyond it ε is −0.58 + 0.67i along b."]}, "run_times": {"this_property": ["r²SCAN single point with independent-particle optics (12 atoms, 525 k-points, 134 bands, k·p interpolation between the k-points): 54 s on 16 vCPUs (AMD EPYC)."]}}